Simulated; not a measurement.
{"formula": "ZnInBi", "space_group": "F-43m", "property": "plasma frequency and Fermi velocity", "method": {"name": "r²SCAN+rVV10", "program": "The DFT code and BoltzTraP2 26.3.1", "known_error": "In our tests on 28 metals, its plasma frequencies missed the measured ones by 13% in the median and were mostly too high, most of all in the magnets Fe and FeSn, at 1.7 and 2.6 times the measured."}, "notes": ["BoltzTraP2 interpolated the bands from 10660 irreducible k-points. The sums over the Fermi surface are at 300 K, without spin–orbit coupling. The plasma frequency is Drude's, unscreened. All electrons are taken to have one mean free path λ, which isn't calculated. Correlations that make electrons heavier are left out."], "caution": "The crystal's structure or ground state is in some doubt; see the notes after the results.", "structure": {"cell": {"a": 6.797}, "sites": [["Zn", "4a", 0, 0, 0], ["In", "4c", 0.25, 0.25, 0.25], ["Bi", "4d", 0.75, 0.75, 0.75]], "relaxed_in": "r²SCAN+rVV10", "starting_structure": "a calculated one from the Alexandria database"}, "values": {"plasma_frequency_eV": 2.46, "rms_fermi_velocity_1e5_m_per_s": 6.82, "resistivity_times_mean_free_path_1e-16_ohm_m2": 63.6}, "ground_state": {"method": "r²SCAN+rVV10", "program": "dft", "energy_above_hull_meV_per_atom": 110, "magnetic_order": "none"}, "notes_on_the_results": {"notes": ["On their own k-mesh, these sums have 0.13 states per eV and atom at the Fermi level.", "The remaining notes are on the crystal's structure and ground state.", "The ground state's bands, in r²SCAN+rVV10, touch or overlap only slightly, and that functional can close a real gap."]}, "run_times": {"this_property": ["r²SCAN+rVV10 single point with band energies, 10 runs (3 atoms, 8×8×8 k-mesh): from 6 s (bands at 45 k-points) to 14 s (bands at 320 k-points) on 4 vCPUs (AMD EPYC), summing to 1.8 min.", "r²SCAN+rVV10 single point with band energies, 5 runs (3 atoms, 8×8×8 k-mesh): from 10 s (bands at 1,440 k-points) to 27 s (bands at 3,864 k-points) on 16 vCPUs (AMD EPYC), summing to 96 s.", "BoltzTraP2, band interpolation and Boltzmann transport, 5 runs (3 atoms, 2 bands): from 6 s (45 irreducible k-points) to 29 s (1,440 irreducible k-points) on 4 vCPUs (Intel Xeon), summing to 59 s.", "BoltzTraP2, band interpolation and Boltzmann transport, 2 runs (3 atoms, 2 bands): 2.5 min (3,864 irreducible k-points) and 23 min (10,660 irreducible k-points) on 32 vCPUs (Intel Xeon).", "Together these used 14 vCPU-hours."]}}